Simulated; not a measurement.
{"material": "amorphous Pr₂Si₂O₇ on GaP", "family": "amorphous insulators on silicon, germanium and other cubic channels", "design": {"channel": "GaP", "host": "Pr", "guest": "Si", "share": 0.5, "nitrogen": 0}, "what": "one periodic stack of amorphous Pr₂Si₂O₇ and GaP(001), with two interfaces", "formula": "Ga48Pr22O89P40Si22", "method": "A stack is periodic, with two abrupt interfaces on GaP(001), and has no native oxide, interlayer, hydrogen or fixed charge. Both of the channel's faces end in Ga. The insulator has just enough extra anions to take the electrons of the faces' cut bonds. The insulator was melted and quenched between the faces by the learned potential PET-MAD, with every mass set to 25 u, under restraints that keep the channel whole, its back bonds free of anions, the anions apart and the film unpolarised. Then r²SCAN relaxed it for up to about eight steps at one k-point, with the channel's inner planes held, and lined up the two sides by the potentials at their atoms. The insulator's edges are medians over 6 cells of the glass alone, which PET-MAD quenched and r²SCAN relaxed. They are from PBE0 with 1/ε∞ of exact exchange, in one snapshot of PET-MAD's zero-point and 300 K vibrations. The channel's edges are HSE06's at r²SCAN's lattice, with the valence edge raised as spin–orbit coupling raises r²SCAN's. The code is our DFT code, but for the channel's lattice and spin–orbit shift and the glass's ε∞, which are VASP's.", "check_against_measurements": {"summary": "This method failed its check, against internal photoemission from one group on 12 channels and photoemission from seven groups on silicon. Between channels, a change in the insulator's conduction edge over the channel's valence edge was 0.68 eV off (root mean square), where 0.5 was allowed and predicting no change gives 0.70. A change of insulator was 0.69 eV off for electrons, against 0.64, and 0.87 for holes, against 0.92. Without silica, both were about twice as far off as predicting no change. Against internal photoemission, the conduction edges of insulators other than silica lay 0.5 eV too low on silicon, on average, and 0.5 eV too high on germanium. Barriers for holes were 0.7 eV too high on average, and Al₂O₃'s and HfO₂'s on silicon 0.9 to 2.3 eV too high. Nine of the alloy channels weren't compared, SiGe among them. The channel's gap, which the barrier for electrons subtracts, is unchecked, as are the density, the permittivity and the bonds.", "properties": {}}, "known_limit": "Where our DFT code holds a lanthanide's 4f shell in the core, it uses pslibrary's PAW files with an added f projector. That projector was set by agreement with VASP, so a repeat in VASP isn't wholly independent.", "caveats": ["The potential feels no long-range field, and it sets where the ions near the interface end up, and so the interface's dipole. Melting eight pairs again in r²SCAN moved their mean barriers by up to 0.7 eV, and the standard errors leave that out.", "A stack has a gap if r²SCAN gives it over 0.3 eV at its one k-point. The others are averaged in, and the mean is unsound if they are the majority.", "The learned potential treated Pr as La. DFT has Pr with its 4f shell in the core, so the edges leave out any 4f levels.", "By our own rule, a cell is partly crystallised if its cations' strongest Bragg peak is over half a perfect crystal's. Glassy ones have 0.15 to 0.4 of it, and some lie between.", "The hybrid's gaps of these glasses can miss those of real films by about 2 eV either way. Silica's is 9.9 eV against a measured 8.9 (Afanas'ev and Stesmans, 2000)."], "this_stack": {"electron_barrier_ev": 2.078, "hole_barrier_ev": 2.449, "r2scan_gap_at_one_k_point_ev": 2.373}, "mean_of_all_stacks": {"electron_barrier_ev": 2.136, "hole_barrier_ev": 2.391, "percent_with_a_gap": 100.0}, "partly_crystallised": false, "strongest_bragg_peak_of_the_cations": 0.192, "mean_atom_of_the_channel_faces": {"bonds_to_insulator_anions": 2.0, "bonds_to_insulator_cations": 0.0, "bonds_along_the_face": 0.0, "share_with_under_four_bonds": 0.0}, "largest_force_left_ev_angstrom": 0.275, "quench_ps": 14.1, "structure_from_learned_potential": {"lattice_angstrom": [[10.9, 0.0, 0.0], [0.0, 10.9, 0.0], [0.0, 0.0, 32.877]], "sites_fractional": [["Ga", 0.9972, 0.9755, 0.4114], ["Ga", 0.2815, 0.2732, 0.4103], ["Ga", 0.0299, 0.4967, 0.4135], ["Ga", 0.2321, 0.7232, 0.413], ["Ga", 0.5147, 0.0144, 0.4149], ["Ga", 0.7408, 0.238, 0.4204], ["Ga", 0.5071, 0.4864, 0.417], ["Ga", 0.6984, 0.7205, 0.4182], ["P", 0.1402, 0.3786, 0.3686], ["P", 0.3826, 0.125, 0.3723], ["P", 0.1276, 0.8644, 0.3712], ["P", 0.3831, 0.6208, 0.3757], ["P", 0.628, 0.3637, 0.3735], ["P", 0.8881, 0.1349, 0.3774], ["P", 0.6152, 0.868, 0.3724], ["P", 0.87, 0.6176, 0.3806], ["Ga", 0.0052, 0.2534, 0.3316], ["Ga", 0.2514, 0.9998, 0.3317], ["Ga", 0.9908, 0.7422, 0.3328], ["Ga", 0.258, 0.5081, 0.3301], ["Ga", 0.5024, 0.2503, 0.3301], ["Ga", 0.7534, 0.0022, 0.334], ["Ga", 0.4953, 0.7471, 0.3306], ["Ga", 0.752, 0.4968, 0.3338], ["P", 0.125, 0.125, 0.2901], ["P", 0.375, 0.375, 0.2901], ["P", 0.125, 0.625, 0.2901], ["P", 0.375, 0.875, 0.2901], ["P", 0.625, 0.125, 0.2901], ["P", 0.875, 0.375, 0.2901], ["P", 0.625, 0.625, 0.2901], ["P", 0.875, 0.875, 0.2901], ["Ga", 0.0, 0.0, 0.2487], ["Ga", 0.25, 0.25, 0.2487], ["Ga", 0.0, 0.5, 0.2487], ["Ga", 0.25, 0.75, 0.2487], ["Ga", 0.5, 0.0, 0.2487], ["Ga", 0.75, 0.25, 0.2487], ["Ga", 0.5, 0.5, 0.2487], ["Ga", 0.75, 0.75, 0.2487], ["P", 0.125, 0.375, 0.2072], ["P", 0.375, 0.125, 0.2072], ["P", 0.125, 0.875, 0.2072], ["P", 0.375, 0.625, 0.2072], ["P", 0.625, 0.375, 0.2072], ["P", 0.875, 0.125, 0.2072], ["P", 0.625, 0.875, 0.2072], ["P", 0.875, 0.625, 0.2072], ["Ga", 0.0, 0.25, 0.1658], ["Ga", 0.25, 0.0, 0.1658], ["Ga", 0.0, 0.75, 0.1658], ["Ga", 0.25, 0.5, 0.1658], ["Ga", 0.5, 0.25, 0.1658], ["Ga", 0.75, 0.0, 0.1658], ["Ga", 0.5, 0.75, 0.1658], ["Ga", 0.75, 0.5, 0.1658], ["P", 0.125, 0.125, 0.1243], ["P", 0.375, 0.375, 0.1243], ["P", 0.125, 0.625, 0.1243], ["P", 0.375, 0.875, 0.1243], ["P", 0.625, 0.125, 0.1243], ["P", 0.875, 0.375, 0.1243], ["P", 0.625, 0.625, 0.1243], ["P", 0.875, 0.875, 0.1243], ["Ga", 0.0077, 0.9968, 0.084], ["Ga", 0.2557, 0.2472, 0.0805], ["Ga", 0.0069, 0.4965, 0.0865], ["Ga", 0.2584, 0.7433, 0.0833], ["Ga", 0.5029, 0.0026, 0.0773], ["Ga", 0.7583, 0.2373, 0.0854], ["Ga", 0.4975, 0.5019, 0.082], ["Ga", 0.7443, 0.7534, 0.0818], ["P", 0.1293, 0.3841, 0.0418], ["P", 0.3797, 0.1355, 0.0323], ["P", 0.1404, 0.8756, 0.0444], ["P", 0.3748, 0.626, 0.0362], ["P", 0.6368, 0.369, 0.0482], ["P", 0.8831, 0.1169, 0.0414], ["P", 0.6247, 0.8684, 0.0322], ["P", 0.8895, 0.6294, 0.0491], ["Ga", 0.9842, 0.2744, 0.0069], ["Ga", 0.266, 0.9731, 0.9962], ["Ga", 0.013, 0.7472, 0.0078], ["Ga", 0.2178, 0.5307, 0.9963], ["Ga", 0.5356, 0.2719, 0.9966], ["Ga", 0.7943, 0.964, 0.9992], ["Ga", 0.4747, 0.7566, 0.986], ["Ga", 0.7778, 0.4897, 0.0146], ["Si", 0.4017, 0.1736, 0.6482], ["Si", 0.4103, 0.4886, 0.8275], ["Pr", 0.2937, 0.0374, 0.7572], ["O", 0.5241, 0.14, 0.7718], ["O", 0.9919, 0.1746, 0.4981], ["O", 0.385, 0.1435, 0.6959], ["O", 0.8276, 0.4614, 0.7388], ["O", 0.9946, 0.1243, 0.8143], ["O", 0.7755, 0.6803, 0.5497], ["O", 0.738, 0.2165, 0.8944], ["O", 0.0145, 0.7434, 0.6393], ["O", 0.6628, 0.8351, 0.4645], ["O", 0.0529, 0.2224, 0.6833], ["Pr", 0.1708, 0.6163, 0.9019], ["Pr", 0.1891, 0.1399, 0.5607], ["Pr", 0.9552, 0.9103, 0.9124], ["Si", 0.1143, 0.1447, 0.8418], ["O", 0.3353, 0.4875, 0.5594], ["O", 0.4756, 0.3065, 0.6467], ["O", 0.1326, 0.0106, 0.9581], ["Si", 0.6556, 0.1075, 0.7476], ["O", 0.5055, 0.6535, 0.941], ["Si", 0.9621, 0.4212, 0.5803], ["O", 0.2501, 0.4695, 0.9455], ["Si", 0.6626, 0.8854, 0.8711], ["O", 0.163, 0.8618, 0.8796], ["O", 0.6917, 0.5627, 0.6371], ["O", 0.0046, 0.5334, 0.5497], ["Pr", 0.9436, 0.2708, 0.7564], ["O", 0.6698, 0.9579, 0.7449], ["O", 0.5305, 0.8335, 0.8556], ["O", 0.8059, 0.4239, 0.8188], ["O", 0.9797, 0.5343, 0.8904], ["O", 0.2702, 0.1919, 0.6248], ["Pr", 0.39, 0.3468, 0.9073], ["Si", 0.7402, 0.4856, 0.7782], ["Si", 0.5208, 0.0802, 0.575], ["O", 0.6147, 0.1926, 0.5645], ["O", 0.5685, 0.4641, 0.536], ["O", 0.9416, 0.0774, 0.7276], ["O", 0.4834, 0.0721, 0.6232], ["Si", 0.3004, 0.7032, 0.785], ["O", 0.6802, 0.5932, 0.9867], ["O", 0.9102, 0.8503, 0.9778], ["O", 0.4661, 0.1806, 0.8694], ["O", 0.4016, 0.1266, 0.5481], ["Si", 0.929, 0.8549, 0.658], ["O", 0.0078, 0.9845, 0.5493], ["O", 0.8885, 0.8101, 0.7034], ["O", 0.62, 0.0052, 0.898], ["O", 0.2924, 0.4359, 0.7105], ["Pr", 0.9644, 0.7565, 0.5693], ["Si", 0.4475, 0.5607, 0.5386], ["O", 0.1389, 0.6034, 0.4376], ["O", 0.2505, 0.94, 0.5241], ["O", 0.8234, 0.3872, 0.5644], ["O", 0.4895, 0.6865, 0.5613], ["O", 0.7335, 0.9112, 0.8281], ["O", 0.2329, 0.6502, 0.7452], ["O", 0.8182, 0.848, 0.624], ["O", 0.5292, 0.4448, 0.8516], ["O", 0.0628, 0.1204, 0.89], ["Si", 0.2144, 0.3345, 0.7968], ["O", 0.1526, 0.2945, 0.8408], ["O", 0.3948, 0.6143, 0.4954], ["O", 0.9733, 0.7782, 0.8463], ["O", 0.1111, 0.6542, 0.9737], ["O", 0.6287, 0.5836, 0.4437], ["O", 0.165, 0.007, 0.7074], ["Si", 0.113, 0.8212, 0.8341], ["Si", 0.7534, 0.9509, 0.4558], ["O", 0.5316, 0.4108, 0.9583], ["O", 0.9894, 0.992, 0.6541], ["O", 0.7088, 0.5105, 0.9125], ["Pr", 0.486, 0.3221, 0.7221], ["O", 0.7649, 0.153, 0.7798], ["Si", 0.1364, 0.1409, 0.9344], ["O", 0.7041, 0.3125, 0.4689], ["O", 0.7588, 0.8066, 0.8979], ["O", 0.0694, 0.5067, 0.7037], ["O", 0.2065, 0.7047, 0.8238], ["O", 0.193, 0.3025, 0.5071], ["O", 0.1421, 0.453, 0.7779], ["O", 0.4648, 0.0363, 0.4672], ["O", 0.2648, 0.8252, 0.4569], ["O", 0.05, 0.2439, 0.9548], ["O", 0.6591, 0.1962, 0.7087], ["Pr", 0.6448, 0.7527, 0.6021], ["O", 0.3729, 0.8809, 0.9643], ["O", 0.277, 0.1695, 0.9256], ["Pr", 0.3795, 0.0003, 0.8873], ["Si", 0.045, 0.0747, 0.6913], ["O", 0.5618, 0.9434, 0.561], ["Pr", 0.5851, 0.8046, 0.7848], ["Pr", 0.5114, 0.24, 0.4973], ["O", 0.1874, 0.2254, 0.7657], ["Pr", 0.767, 0.5062, 0.5066], ["O", 0.8683, 0.3802, 0.9828], ["Pr", 0.8799, 0.5897, 0.68], ["Pr", 0.4525, 0.8503, 0.5062], ["Si", 0.0868, 0.2684, 0.4746], ["Pr", 0.6246, 0.2559, 0.8293], ["O", 0.6101, 0.4169, 0.7718], ["O", 0.1527, 0.1955, 0.4378], ["O", 0.4158, 0.6113, 0.7986], ["O", 0.5844, 0.1601, 0.958], ["Si", 0.6067, 0.5433, 0.9478], ["O", 0.96, 0.4681, 0.6275], ["O", 0.2409, 0.071, 0.8351], ["Si", 0.6842, 0.1148, 0.9254], ["O", 0.4023, 0.3621, 0.4411], ["O", 0.3608, 0.3707, 0.799], ["O", 0.8216, 0.002, 0.4964], ["Si", 0.1673, 0.8648, 0.4926], ["Pr", 0.1878, 0.5297, 0.5075], ["Pr", 0.1561, 0.3692, 0.6494], ["O", 0.7242, 0.6335, 0.7883], ["O", 0.1071, 0.8998, 0.7932], ["Pr", 0.811, 0.6238, 0.8593], ["O", 0.0118, 0.3952, 0.4617], ["O", 0.0548, 0.9576, 0.4712], ["Si", 0.1863, 0.5129, 0.7331], ["O", 0.3699, 0.83, 0.7753], ["O", 0.3053, 0.5022, 0.8619], ["O", 0.0646, 0.3123, 0.5827], ["O", 0.8002, 0.0469, 0.9477], ["O", 0.6809, 0.0704, 0.4349], ["Pr", 0.8918, 0.3602, 0.9133], ["Si", 0.9639, 0.0303, 0.5061], ["Pr", 0.6401, 0.3807, 0.6057], ["O", 0.1033, 0.7466, 0.5128], ["O", 0.856, 0.8913, 0.4261], ["Pr", 0.8965, 0.9409, 0.7758]]}, "structure_after_r2scan": {"lattice_angstrom": [[10.9, 0.0, 0.0], [0.0, 10.9, 0.0], [0.0, 0.0, 32.877]], "sites_fractional": [["Ga", 0.9895, 0.9713, 0.4115], ["Ga", 0.2749, 0.2726, 0.4104], ["Ga", 0.0221, 0.4973, 0.4121], ["Ga", 0.2267, 0.7213, 0.4137], ["Ga", 0.5097, 0.0143, 0.415], ["Ga", 0.7326, 0.2348, 0.4209], ["Ga", 0.5002, 0.4842, 0.418], ["Ga", 0.6907, 0.719, 0.4185], ["P", 0.1362, 0.3789, 0.3681], ["P", 0.3785, 0.1249, 0.3721], ["P", 0.1236, 0.8634, 0.3713], ["P", 0.3793, 0.6202, 0.3761], ["P", 0.6242, 0.3635, 0.3736], ["P", 0.8837, 0.133, 0.3777], ["P", 0.6107, 0.8669, 0.3721], ["P", 0.8647, 0.6182, 0.38], ["Ga", 0.0027, 0.2508, 0.3319], ["Ga", 0.2489, 0.9978, 0.332], ["Ga", 0.9892, 0.7413, 0.3328], ["Ga", 0.2566, 0.507, 0.3301], ["Ga", 0.5004, 0.249, 0.3303], ["Ga", 0.7514, 0.0007, 0.3344], ["Ga", 0.4929, 0.7447, 0.3306], ["Ga", 0.7493, 0.4953, 0.3337], ["P", 0.125, 0.125, 0.2901], ["P", 0.375, 0.375, 0.2901], ["P", 0.125, 0.625, 0.2901], ["P", 0.375, 0.875, 0.2901], ["P", 0.625, 0.125, 0.2901], ["P", 0.875, 0.375, 0.2901], ["P", 0.625, 0.625, 0.2901], ["P", 0.875, 0.875, 0.2901], ["Ga", 0.0, 0.0, 0.2487], ["Ga", 0.25, 0.25, 0.2487], ["Ga", 0.0, 0.5, 0.2487], ["Ga", 0.25, 0.75, 0.2487], ["Ga", 0.5, 0.0, 0.2487], ["Ga", 0.75, 0.25, 0.2487], ["Ga", 0.5, 0.5, 0.2487], ["Ga", 0.75, 0.75, 0.2487], ["P", 0.125, 0.375, 0.2072], ["P", 0.375, 0.125, 0.2072], ["P", 0.125, 0.875, 0.2072], ["P", 0.375, 0.625, 0.2072], ["P", 0.625, 0.375, 0.2072], ["P", 0.875, 0.125, 0.2072], ["P", 0.625, 0.875, 0.2072], ["P", 0.875, 0.625, 0.2072], ["Ga", 0.0, 0.25, 0.1658], ["Ga", 0.25, 0.0, 0.1658], ["Ga", 0.0, 0.75, 0.1658], ["Ga", 0.25, 0.5, 0.1658], ["Ga", 0.5, 0.25, 0.1658], ["Ga", 0.75, 0.0, 0.1658], ["Ga", 0.5, 0.75, 0.1658], ["Ga", 0.75, 0.5, 0.1658], ["P", 0.125, 0.125, 0.1243], ["P", 0.375, 0.375, 0.1243], ["P", 0.125, 0.625, 0.1243], ["P", 0.375, 0.875, 0.1243], ["P", 0.625, 0.125, 0.1243], ["P", 0.875, 0.375, 0.1243], ["P", 0.625, 0.625, 0.1243], ["P", 0.875, 0.875, 0.1243], ["Ga", 0.0028, 0.0013, 0.0837], ["Ga", 0.2505, 0.2508, 0.0805], ["Ga", 0.0028, 0.4999, 0.0861], ["Ga", 0.2538, 0.7473, 0.083], ["Ga", 0.4986, 0.0056, 0.0771], ["Ga", 0.7539, 0.2412, 0.085], ["Ga", 0.4925, 0.5064, 0.0819], ["Ga", 0.7397, 0.7572, 0.0817], ["P", 0.1226, 0.3866, 0.041], ["P", 0.3718, 0.1391, 0.0324], ["P", 0.1329, 0.8788, 0.0444], ["P", 0.3669, 0.6298, 0.0354], ["P", 0.629, 0.3729, 0.0486], ["P", 0.8768, 0.1208, 0.0407], ["P", 0.6162, 0.8712, 0.0319], ["P", 0.8834, 0.633, 0.0488], ["Ga", 0.9727, 0.2817, 0.0058], ["Ga", 0.2531, 0.9803, 0.9957], ["Ga", 0.0036, 0.7536, 0.0068], ["Ga", 0.2063, 0.5367, 0.9955], ["Ga", 0.5213, 0.2802, 0.9974], ["Ga", 0.7825, 0.97, 0.9987], ["Ga", 0.4614, 0.7644, 0.985], ["Ga", 0.7664, 0.4962, 0.0146], ["Si", 0.3709, 0.1739, 0.6489], ["Si", 0.3744, 0.4904, 0.8263], ["Pr", 0.2458, 0.0357, 0.7535], ["O", 0.4943, 0.1485, 0.773], ["O", 0.9774, 0.176, 0.4958], ["O", 0.3533, 0.1406, 0.6966], ["O", 0.7867, 0.4736, 0.7375], ["O", 0.961, 0.1329, 0.8182], ["O", 0.7488, 0.6751, 0.5464], ["O", 0.7148, 0.2151, 0.8923], ["O", 0.9668, 0.7524, 0.6329], ["O", 0.6505, 0.8344, 0.4639], ["O", 0.9944, 0.2226, 0.684], ["Pr", 0.1417, 0.6166, 0.9007], ["Pr", 0.1688, 0.1443, 0.5599], ["Pr", 0.928, 0.9133, 0.9117], ["Si", 0.088, 0.1472, 0.8426], ["O", 0.3141, 0.4929, 0.5566], ["O", 0.4476, 0.3055, 0.6484], ["O", 0.1152, 0.017, 0.9597], ["Si", 0.6263, 0.1134, 0.7497], ["O", 0.4908, 0.6594, 0.9409], ["Si", 0.9359, 0.4198, 0.5787], ["O", 0.2307, 0.4748, 0.9449], ["Si", 0.6261, 0.8864, 0.8747], ["O", 0.1263, 0.8524, 0.88], ["O", 0.6637, 0.5618, 0.6339], ["O", 0.9732, 0.5264, 0.5447], ["Pr", 0.9024, 0.2802, 0.7513], ["O", 0.6432, 0.9642, 0.7491], ["O", 0.4924, 0.8388, 0.859], ["O", 0.768, 0.4338, 0.8176], ["O", 0.9507, 0.5385, 0.8889], ["O", 0.239, 0.194, 0.6258], ["Pr", 0.3689, 0.355, 0.9074], ["Si", 0.7004, 0.4965, 0.7774], ["Si", 0.4922, 0.0805, 0.5753], ["O", 0.5917, 0.1885, 0.5652], ["O", 0.5451, 0.4581, 0.5337], ["O", 0.9019, 0.0731, 0.7312], ["O", 0.4511, 0.073, 0.6233], ["Si", 0.2638, 0.7047, 0.7834], ["O", 0.6657, 0.5957, 0.9866], ["O", 0.8963, 0.8543, 0.9778], ["O", 0.4457, 0.1858, 0.8711], ["O", 0.3778, 0.1363, 0.5481], ["Si", 0.8676, 0.8617, 0.6447], ["O", 0.0009, 0.9889, 0.548], ["O", 0.7814, 0.7965, 0.6786], ["O", 0.588, 0.0044, 0.9032], ["O", 0.2534, 0.4295, 0.7098], ["Pr", 0.9369, 0.7574, 0.5629], ["Si", 0.4284, 0.5604, 0.5351], ["O", 0.1329, 0.6003, 0.4367], ["O", 0.2414, 0.9385, 0.5241], ["O", 0.7955, 0.3824, 0.566], ["O", 0.4727, 0.6853, 0.5576], ["O", 0.6908, 0.9219, 0.8317], ["O", 0.1987, 0.6476, 0.7437], ["O", 0.7947, 0.8782, 0.6016], ["O", 0.4935, 0.4498, 0.851], ["O", 0.0412, 0.1155, 0.8909], ["Si", 0.1782, 0.3354, 0.7961], ["O", 0.1256, 0.296, 0.8413], ["O", 0.3787, 0.6118, 0.4912], ["O", 0.9319, 0.7926, 0.8441], ["O", 0.1007, 0.6604, 0.9731], ["O", 0.6244, 0.5804, 0.4435], ["O", 0.1198, 0.0107, 0.7023], ["Si", 0.0771, 0.8235, 0.8333], ["Si", 0.7449, 0.9471, 0.4554], ["O", 0.5097, 0.4176, 0.959], ["O", 0.9251, 0.9958, 0.6553], ["O", 0.6866, 0.5101, 0.9121], ["Pr", 0.452, 0.3207, 0.7228], ["O", 0.7344, 0.1623, 0.7827], ["Si", 0.1152, 0.1447, 0.9346], ["O", 0.6894, 0.3063, 0.4689], ["O", 0.7273, 0.8055, 0.8988], ["O", 0.0306, 0.5039, 0.7034], ["O", 0.1657, 0.7051, 0.8214], ["O", 0.1752, 0.3063, 0.5066], ["O", 0.103, 0.4523, 0.7772], ["O", 0.459, 0.0381, 0.467], ["O", 0.2561, 0.8274, 0.4566], ["O", 0.0271, 0.2504, 0.9527], ["O", 0.6355, 0.2024, 0.7111], ["Pr", 0.6265, 0.7519, 0.6], ["O", 0.3604, 0.8902, 0.9636], ["O", 0.2551, 0.1777, 0.9258], ["Pr", 0.3543, 0.0089, 0.8871], ["Si", 0.9915, 0.0722, 0.6914], ["O", 0.5275, 0.9422, 0.5617], ["Pr", 0.5474, 0.8144, 0.7869], ["Pr", 0.4955, 0.2371, 0.497], ["O", 0.1474, 0.2249, 0.7658], ["Pr", 0.7505, 0.4986, 0.5066], ["O", 0.8543, 0.386, 0.9829], ["Pr", 0.8415, 0.5907, 0.6754], ["Pr", 0.4394, 0.8456, 0.505], ["Si", 0.0737, 0.27, 0.4729], ["Pr", 0.5942, 0.2666, 0.8288], ["O", 0.5707, 0.4263, 0.7716], ["O", 0.1436, 0.1968, 0.437], ["O", 0.3793, 0.6162, 0.7987], ["O", 0.5737, 0.1705, 0.9596], ["Si", 0.5887, 0.5473, 0.9482], ["O", 0.9405, 0.4745, 0.6248], ["O", 0.2126, 0.0712, 0.835], ["Si", 0.6628, 0.1178, 0.9253], ["O", 0.3972, 0.3583, 0.4409], ["O", 0.3244, 0.3751, 0.7967], ["O", 0.812, 0.9985, 0.496], ["Si", 0.1578, 0.8658, 0.4923], ["Pr", 0.1661, 0.5307, 0.5069], ["Pr", 0.1139, 0.3606, 0.6508], ["O", 0.6838, 0.6438, 0.7897], ["O", 0.073, 0.9087, 0.7938], ["Pr", 0.782, 0.6271, 0.8582], ["O", 0.9987, 0.3956, 0.4593], ["O", 0.0462, 0.9587, 0.4706], ["Si", 0.1491, 0.51, 0.7321], ["O", 0.3319, 0.8332, 0.774], ["O", 0.2708, 0.5002, 0.8613], ["O", 0.0389, 0.3116, 0.5818], ["O", 0.7824, 0.051, 0.9466], ["O", 0.6762, 0.0663, 0.4333], ["Pr", 0.8623, 0.3635, 0.9134], ["Si", 0.9534, 0.0318, 0.5049], ["Pr", 0.6039, 0.379, 0.6026], ["O", 0.0904, 0.7466, 0.5107], ["O", 0.8489, 0.8862, 0.4267], ["Pr", 0.8579, 0.9679, 0.7877]]}, "definitions": "The barrier for holes is the channel's valence edge less the insulator's, and that for electrons is the insulator's conduction edge less the channel's. By our own rule, the glass's valence edge passes over one filled level for every 20 anions, which in oxides usually puts it 0.2 to 0.7 eV under the highest, and with nitrogen can put it further. Its conduction edge passes over up to as many empty levels that are spread over fewer than ten atoms.", "run_times": ["r²SCAN and HSE06 on the channel's crystal in our DFT code (8 atoms): 15 s on 16 vCPUs (AMD EPYC).", "melt, quench and vibrations of the glass with PET-MAD, 6 runs (99 atoms): 2,233 to 3,428 s each on 4 vCPUs (AMD EPYC).", "r²SCAN relaxation of the glass in our DFT code, 6 runs (99 atoms): 174 to 683 s each on 16 vCPUs (AMD EPYC, Intel Xeon).", "levels of the glass in our DFT code, once with HSE06 and twice with dielectric-dependent PBE0, 6 runs (99 atoms): 172 to 386 s each on 16 vCPUs (AMD EPYC, Intel Xeon).", "melt and quench of the insulator on the channel with PET-MAD, 10 runs (221 atoms): 524 to 1,483 s each on 16 vCPUs (AMD EPYC, Intel Xeon).", "r²SCAN relaxation of the stack in our DFT code, 10 runs (221 atoms): 180 to 525 s each on 16 vCPUs (AMD EPYC, Intel Xeon)."]}